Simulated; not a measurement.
{"formula": "TbCrO3", "space_group": "Pnma", "property": "electronic permittivity and Born charges", "method": {"name": "HSE06 perturbation theory, with the ions held, on the structure from r²SCAN+U (U = 1 eV on Cr), in its magnetic order", "program": "our DFT code", "known_error": "In our tests of HSE06 on 15 magnetic insulators, beside four in which it gave no value or didn't finish, the electronic permittivity was typically 6% from the measured one, and no crystal's mean error was much over 10%, except in two compounds of Eu, whose values were 20 and 51% too high, but no tested crystal had 4f in the core."}, "notes": ["The indices and the reflectance, at normal incidence, hold well below the gap and above the vibrations, and the polarisability is by Clausius and Mossotti's relation. A single permittivity is a mean over directions, and the single index and the reflectance follow from the mean electronic permittivity. The principal indices are listed lowest first, and the birefringence is their spread.", "Tensors have x along a and y in the plane of a and b, and a Born tensor is that of the atom at its site's listed position, with a row for each direction of the field. An element's sites are numbered in the structure's order.", "The structure's stability wasn't tested in HSE06.", "The remaining notes are on the crystal's structure and ground state.", "Tb is calculated as trivalent, with its 4f electrons held in the core, so their moment and levels are left out. Its PAW file is pslibrary's, regenerated with an added f projector that was set by agreement with VASP.", "Tb's filled 4f level can really lie above the anions' bands, and narrow the gap greatly.", "In our tests on oxides, the gap in r²SCAN with a U missed measured ones by 0.5 eV on average, and was about as often too wide as too narrow.", "r²SCAN+U can choose the wrong magnetic order, or give one to a crystal that really has none."], "caution": "Some of these results are doubtful; see the notes after them.", "values": {"electronic_permittivity": 4.65, "refractive_index": 2.16, "principal_refractive_indices": [2.14, 2.157, 2.172], "birefringence": 0.033, "reflectance_below_the_gap": 0.134, "electronic_polarisability_Å3_per_formula_unit": 7.21, "electronic_permittivity_tensor": [[4.72, 0, 0], [0, 4.58, 0], [0, 0, 4.65]], "born_charges_e": [{"site": "Tb", "mean": 3.92, "tensor": [[3.98, 0, 0.14], [0, 3.73, 0], [0.23, 0, 4.05]]}, {"site": "Cr", "mean": 3.36, "tensor": [[3.46, -0.1, -0.03], [-0.12, 3.36, -0.14], [0.21, 0.21, 3.27]]}, {"site": "O1", "mean": -2.43, "tensor": [[-1.88, 0, -0.34], [0, -3.19, 0], [-0.3, 0, -2.23]]}, {"site": "O2", "mean": -2.42, "tensor": [[-2.78, 0.15, 0.59], [0.14, -1.95, -0.06], [0.59, -0.12, -2.55]]}]}, "structure": {"cell": {"a": 5.535, "b": 7.563, "c": 5.259}, "sites": [["Tb", "4c", 0.0659, 0.25, 0.4825], ["Cr", "4a", 0, 0, 0], ["O", "4c", 0.4669, 0.25, 0.6031], ["O", "8d", 0.1996, 0.553, 0.6953]], "relaxed_in": "r²SCAN+U (U = 1 eV on Cr)", "starting_structure": "a calculated one from the Materials Project"}, "ground_state": {"method": "r²SCAN+U", "program": "our DFT code", "energy_above_hull_meV_per_atom": 0, "magnetic_order_without_4f_moments": "antiferromagnetic"}, "notes_on_the_results": {"notes": ["The field's k-mesh was a little too coarse. So HSE06's response is corrected by half of the change that PBEsol+U shows from that mesh to a converged one, since HSE06's electronic permittivity changed by about that share in our tests. Uncorrected, the mean electronic permittivity is 4.63."]}, "run_times": {"this_property": ["Our DFT code, HSE06 single point (20 atoms, 18 k-points, spin-polarised): 97 s on 16 vCPUs (AMD EPYC).", "Our DFT code, HSE06 DFPT permittivity and Born charges with their ground state (20 atoms, 18 k-points, spin-polarised): 14 min on 16 vCPUs (AMD EPYC).", "Our DFT code, PBEsol+U single point (20 atoms, 54 k-points, spin-polarised): 34 s on 4 vCPUs (AMD EPYC).", "Our DFT code, PBEsol+U single point (20 atoms, 200 k-points, spin-polarised): 13 s on 16 vCPUs (AMD EPYC).", "Our DFT code, PBEsol+U single point with band energies, 2 runs (20 atoms, 200 k-points, spin-polarised): 24 s (bands at 51 k-points) and 32 s (bands at 101 k-points) on 16 vCPUs (AMD EPYC).", "Our DFT code, PBEsol+U DFPT permittivity and Born charges with their ground state, 2 runs (20 atoms, spin-polarised): 51 s (18 k-points) and 5.2 min (72 k-points, 288-point k-mesh for the field's response in a reduced basis) on 16 vCPUs (AMD EPYC).", "Together these used 6.2 vCPU-hours."]}}